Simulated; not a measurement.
{"formula": "C20H22O4", "space_group": "C2", "property": "effective masses", "method": {"name": "r²SCAN+rVV10 without spin–orbit coupling or phonons, as the bare bands' conductivity masses, averaged over each edge's carriers at 300 K", "program": "The DFT code and BoltzTraP2 26.3.1"}, "notes": ["A carrier's mass is the harmonic mean over directions.", "The distance to the next band is the least at one k-point, among the states within 0.1 eV of the edge.", "Values are capped at 50 mₑ. A heavier mass is only rough, and the interpolation's noise can make it far too light.", "Coordinates of k are in the reciprocal axes of the conventional cell."], "caution": "Some of these results are doubtful; see the notes after them.", "values": {"electron_mass_mₑ": 9.1, "electron_masses_by_direction_mₑ": {"along b": 5.8, "along a": 6.4, "normal to the ab plane": "over 50"}, "electron_density_of_states_mass_mₑ": 9.8, "effective_density_of_conduction_states_at_300_K_per_cm3": 7.7e+20, "conduction_bottom_at": "near k = (0, 0.67, 0.5)", "distance_to_the_next_conduction_band_eV": 0.28, "hole_mass_mₑ": 6.3, "hole_masses_by_direction_mₑ": {"along b": 2.5, "at 8° from [101]": 14, "at 5° from [10−1]": "over 50"}, "hole_density_of_states_mass_mₑ": 9.0, "effective_density_of_valence_states_at_300_K_per_cm3": 6.7e+20, "valence_top_at": "zone-boundary point k = (0.5, 0.5, 0)", "distance_to_the_next_valence_band_eV": 0.15}, "structure": {"cell": {"a": 10.099, "b": 6.339, "c": 12.693, "beta": 92.92}, "sites": [["C", "4c", 0.0508, 0, 0.0431], ["C", "4c", 0.0505, 0.6147, 0.683], ["C", "4c", 0.0749, 0.1704, 0.1041], ["C", "4c", 0.1178, 0.2405, 0.655], ["C", "4c", 0.1384, 0.8125, 0.0601], ["C", "4c", 0.1694, 0.4638, 0.6768], ["C", "4c", 0.1778, 0.1725, 0.1904], ["C", "4c", 0.2252, 0.8056, 0.1562], ["C", "4c", 0.2448, 0.9712, 0.2216], ["C", "4c", 0.2538, 0.5292, 0.5845], ["H", "4c", 0.0121, 0.599, 0.3896], ["H", "4c", -0.0101, 0.5737, 0.7487], ["H", "4c", 0.0198, 0.3166, 0.0925], ["H", "4c", 0.0585, 0.2396, 0.5806], ["H", "4c", 0.0545, 0.1855, 0.7165], ["H", "4c", 0.0825, 0.778, 0.691], ["H", "4c", 0.1607, 0.9249, 0.4217], ["H", "4c", 0.1985, 0.1275, 0.649], ["H", "4c", 0.1933, 0.5173, 0.511], ["H", "4c", 0.2113, 0.1911, 0.407], ["H", "4c", 0.2269, 0.1548, 0.8297], ["O", "4c", 0.1405, 0.6709, 0.9945], ["O", "4c", 0.203, 0.3394, 0.2358]], "relaxed_in": "r²SCAN+rVV10", "starting_structure": "a measured one from the Crystallography Open Database"}, "ground_state": {"method": "r²SCAN+rVV10", "program": "dft", "energy_above_hull_meV_per_atom": 205, "magnetic_order": "none"}, "notes_on_the_results": {"notes": ["Electrons, whose edge lies at a point near k = (0, 0.67, 0.5): 5.81 mₑ along b, 6.43 along a and 350 normal to the ab plane, with a harmonic mean of 9.08. Their density-of-states mass, with all bands and valleys, is 9.82 mₑ. At the edge's own wavevector, the next band lies 0.49 eV higher. Among the states within 0.1 eV of the edge, that vertical distance falls to about 0.28 eV.", "Holes, whose edge lies at the zone-boundary point k = (0.5, 0.5, 0): 2.55 mₑ along b, 14.1 at 8° from [101] and 99 at 5° from [10−1], with a harmonic mean of 6.34. Their density-of-states mass, with all bands and valleys, is 8.97 mₑ. At the edge's own wavevector, the next band lies 0.22 eV lower. Among the states within 0.1 eV of the edge, that vertical distance falls to about 0.15 eV.", "The gap of these bands, 1.62 eV, is well under HSE06's with spin–orbit coupling, 2.87, so their edges may be other states than the real ones, or have other shapes.", "The remaining notes are on the crystal's structure and ground state.", "Its volume ends 7% smaller than in the measured structure from which it began. The calculation leaves out thermal and zero-point expansion.", "In our tests on crystals of molecules, so narrow a gap in r²SCAN+rVV10 was typically 25 to 40% narrower than HSE06's, which may itself be too narrow."], "on_the_method": {"known_error": "We have no test on crystals of molecules or on bands as narrow as its electrons' and holes', whose masses depend strongly on the functional, and whose real carriers often hop as small polarons."}}, "run_times": {"this_property": ["r²SCAN+rVV10 single point with band energies, 4 runs (46 atoms, 24 k-points): from 17 s (bands at 42 k-points) to 1.8 min (bands at 320 k-points) on 16 vCPUs (Intel Xeon), summing to 4.6 min.", "BoltzTraP2, band interpolation and Boltzmann transport (46 atoms, 6 bands, 261 irreducible k-points): 3 s on 4 vCPUs (Intel Xeon).", "Together these used 74 vCPU-minutes."]}}